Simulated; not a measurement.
{"formula": "Ti4Nb2In3", "space_group": "C2/m", "property": "orbital make-up of the electronic states", "method": {"name": "r²SCAN, with Löwdin's projections of the states", "program": "our DFT code", "known_error": "In our tests on 61 crystals, our DFT code and VASP agreed within 0.05 eV on a centre and 1 point on a share nine times in ten, but another choice of orbitals often changes a share by 10 to 60% of itself, and typically moves a centre by 0.1 eV, or by 0.3 for an early metal's d and 0.7 for a metal's p."}, "notes": ["Our DFT code projects the states on free atoms' orbitals, made orthogonal by Löwdin's method, and our own script averages over energy, so counts and shares are approximate.", "A shell's centre is the mean energy of the middle 80% of its filled states, over all its element's atoms, and its marks are the means around their 10% and 90% points. Its count includes its share of the bonds, so a formally empty shell has one too.", "Energies are from the Fermi level, and states are counted down to −17 eV. A shell may have gaps between its marks, so its centre is a mean and needn't be a level. Weight in a distant band can pull a mark far out, and the centre too.", "Densities of states are of both spins, and are converged to about 5%, except beside narrow peaks and in dips. Those at the Fermi level are averaged over about 0.1 eV, so beside a steep edge they take in its tail.", "The rest of the states lies in shells that aren't named, such as most elements' outer s, or in no orbital, as between the atoms. Most metals' empty p shells aren't projected on, so their neighbours' counts and shares take in part of that weight.", "These states are calculated without spin–orbit coupling, which would split In 5p."], "caution": "The crystal's structure or ground state is in some doubt; see the notes after the results.", "values": {"filled_shells": {"Ti 3d": {"electrons_per_atom": 2.9, "centre_eV": -1.14, "lower_mark_eV": -3.2, "upper_mark_eV": -0.3}, "Nb 4d": {"electrons_per_atom": 4.3, "centre_eV": -1.65, "lower_mark_eV": -4.0, "upper_mark_eV": -0.4}, "In 5s": {"electrons_per_atom": 1.1, "centre_eV": -6.12, "lower_mark_eV": -7.9, "upper_mark_eV": -2.9}, "In 5p": {"electrons_per_atom": 2.5, "centre_eV": -2.53, "lower_mark_eV": -5.6, "upper_mark_eV": -0.7}}, "states_at_the_fermi_level_per_eV_per_atom": 0.67, "mean_states_per_eV_per_atom_in_ranges_from_the_fermi_level": {"−1.5 to 0 eV": 1.15, "−0.3 to 0 eV": 0.8, "0 to 0.3 eV": 0.59, "0 to 1.5 eV": 0.87}, "shares_at_the_fermi_level_percent": {"Ti 3d": 56, "Nb 4d": 30, "In 5p": 8, "In 5s": 1, "the rest": 5}, "states_at_the_fermi_level_per_eV_per_atom_of_its_element": {"Ti 3d": 0.83, "Nb 4d": 0.9, "In 5s": 0.015, "In 5p": 0.16}}, "structure": {"cell": {"a": 14.385, "b": 3.265, "c": 7.738, "beta": 110.84}, "sites": [["Ti", "4i", 0.2001, 0, 0.3298], ["Ti", "4i", 0.4582, 0, 0.6663], ["Nb", "4i", 0.3268, 0, 0.997], ["In", "2a", 0, 0, 0], ["In", "4i", 0.1328, 0, 0.6623]], "relaxed_in": "r²SCAN", "starting_structure": "a calculated one from the Alexandria database"}, "ground_state": {"method": "r²SCAN", "program": "our DFT code", "energy_above_hull_meV_per_atom": 74, "magnetic_order": "antiferromagnetic"}, "notes_on_the_results": {"notes": ["Within 1.5 eV of the Fermi level the density of states, per eV and atom and averaged over about 0.1 eV, is highest (1.59) at −0.90 eV. It stays above half of that from −1.48 to −0.18 eV. Within 1.5 eV of the Fermi level it is lowest (0.56) at +0.10 eV.", "The remaining notes are on the crystal's structure and ground state.", "Only some starts reach its moments, and DFT often gives such a metal moments that the real one lacks, so this one's may not be real.", "In its magnetic order, a distortion strains the crystal by up to 0.3% and shifts atoms by up to 0.02 Å, which is averaged out in the structure that is given."]}, "run_times": {"this_property": ["Our DFT code, r²SCAN single point with density of states (18 atoms, 180 k-points, 990-point k-mesh for the density of states, spin-polarised): 3.3 min on 16 vCPUs (AMD EPYC)."]}}